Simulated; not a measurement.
{"film": "amorphous In–Ga oxide (In:Ga = 1:5)", "defect": "an oxygen vacancy", "method": "Plane-wave PAW DFT in VASP 6.6.1, with the potentials In_d, Ga_d_GW, Zn, O and H, at 450 eV, in a periodic amorphous cell of about 72 metal atoms, made self-consistent at the one k-point (¼, ¼, ¼). Each run begins with a rough one in PBEsol, which in a charged cell gives a BRMIX warning, as it starts from neutral atoms. Every run is a single point at a structure that r²SCAN relaxed in our DFT code, in a cell that a learned potential had quenched. A defect's structure is a minimum from a search about one site. It needn't be the lowest there, nor its charge the stable one. The cell has one defect for about 100 O, and a uniform background cancels any charge. Its O are matched to the perfect film's by the least movement, which also names any vacant site, and a distance from the defect is from the nearest of that site and its H. r²SCAN and LAK are meta-GGAs, and HSE06 is a screened hybrid. A shift is a core electron's binding energy, as XPS sees it, less its element's mean in the perfect cell. An initial-state shift has no hole, and is that of the depth of r²SCAN's 1s level, for the metals too. A shift with the hole comes from the cost in total energy of taking an electron from one atom's O 1s, In 3d, Ga 2p or Zn 2p shell and out of the cell, while the valence electrons relax, without spin, and the atoms and the other core electrons are held. That cost less the 1s level's depth is set against its mean over eight O, or two atoms of that metal, drawn at random from the perfect cell, and the difference is added to the initial-state shift. A defect's cell is aligned with the perfect one on the levels of the half of the atoms that lie furthest from the defect. The atoms described are any hydroxyl's O, the nearest metal to any H on metal and, where electrons are trapped, the nearby metal or pair of metals whose spheres gain most s electrons in r²SCAN. Beside an H, those must also match the metals that hold the electrons in our DFT code. If that leaves no O or no metal, the most changed one is added, which is that within 4 Å whose 1s level the defect moves most, up or down. In, Ga and Zn count as bonded to O within 2.65, 2.35 and 2.5 Å, and to H within 2.45, 2.2 and 2.25, and H to O within 1.3.", "film's_making": "The film is modelled by 8 cubic, periodic and stoichiometric cells of 180 atoms, with no surface and no hydrogen of their own. A learned potential cooled each from a melt, at 10 K/ps from 1,900 to 700 K, at no pressure. r²SCAN relaxed the cells to zero pressure, though a cube keeps a shear stress of about 1 GPa, and aged them: it put a vacancy (neutral, and +2) or a proton at each O, or a hydride beside each metal atom, relaxed, undid that and relaxed again, and kept any form that was over 0.04 eV lower with no O–O or metal–metal bond. A wider search can still find lower ones. A sputtered or ALD film isn't made so, and its structure may differ.", "known_errors": "An initial-state shift can have the wrong sign beside a defect: in our first 450 or so defects, r²SCAN's hole added 0.4 to 1.0 eV at a hydroxyl, and took 0.3 to 1.0 eV from a metal with trapped electrons, 0.2 ± 0.1 from a hydride's metal and 0.1 ± 0.2 from an O beside a vacancy. Beside a charged defect that was alone, with no free carriers, the shifts would be roughly 0.2 eV higher for each positive charge and lower for each negative one, which can be 100% of them, and that isn't added. The few drawn atoms leave the zero of the shifts with a hole unsure by about 0.04 eV, or 8% of a shift of 0.5 eV. In five defects' cells, a cutoff of 600 eV or four k-points moved r²SCAN's shifts by at most 0.01 eV, or 2% of their mean size. Between gases, such shifts were within about 5% of those of PySCF with all electrons, though each metal had only two or three gases. No larger cell was tried, and no second code has repeated a film.", "lab_check": "Against hydroxyls' measured O 1s shifts in eight crystalline hydroxides and oxyhydroxides, r²SCAN's were 14% (0.16 eV) off on average, mostly too small, which passes our bar of 25%. LAK's and HSE06's were 12% off. In amorphous InGaZnO₄, ZnGa₂O₄ and ZnAl₂O₄, seven separations of O 1s from a metal's line, less the same in that metal's own oxide, were 92% (0.23 eV) off in r²SCAN, which misses that bar, though the sources themselves scatter by 0.1 to 0.3 eV. The shifts of metal–metal bonds in GaSe and InSe had the right sign and were 33% too small, but are too few for a test. No shift at a vacancy or a hydride was checked.", "series": "XPS shifts: oxygen vacancies in amorphous In–Ga oxide (In:Ga = 1:5)", "cell": {"name": "cell 3, site 161", "atoms_with_no_defect": "In12 Ga60 O108", "side_Å": 13.06, "film's_density_g/cm³": 5.5}, "charge": "0", "metals_about_the_vacant_site_in_the_perfect_film": "Ga3", "atoms_within_4_Å_of_the_defect_or_described_below,_by_their_numbers_in_this_cell,_xyz_in_Å": "the vacant site: 0.00 0.00 0.00; Ga 46: 0.93 -1.05 0.21; Ga 18: -0.47 0.88 1.23; O 132: 0.03 -2.26 -0.93; Ga 70: -1.17 -1.41 -2.07; O 106: -0.46 2.66 0.64; O 80: 0.86 1.14 2.52; O 81: 0.34 2.03 -2.10; O 157: -2.12 0.18 -2.06; O 168: 2.50 -1.33 -0.95; O 129: 1.23 -2.02 1.87; Ga 56: 0.89 2.99 -0.56; O 112: -1.72 -2.09 1.70; O 78: -1.70 0.52 2.66; O 109: 0.46 -0.78 -3.10; Ga 64: -1.55 1.90 -2.29; O 91: -2.71 -2.12 -1.14; O 148: 3.24 -0.18 1.63; O 122: -3.59 0.14 0.71; In 11: 2.72 1.84 1.72; Ga 21: 1.97 -1.75 -2.71; O 83: 2.68 2.78 -0.24; Ga 31: -0.30 -2.71 2.76; Ga 60: -3.01 -0.88 2.29", "about_this_form": ["The perfect film here is a lower form of the cell, to which the search for this defect led, though the drawn atoms are the first form's."], "atoms": [{"line": "O 1s of atom 132", "is": "the most changed O within 4 Å", "neighbours_(and_how_many_O_each_metal_has)": "Ga at 1.86 Å (5 O), Ga at 1.89 Å (3 O), In at 2.11 Å (5 O)", "from_the_defect_Å": 2.44, "in_the_perfect_film": "Ga at 1.89 Å (5 O), Ga at 1.93 Å (5 O), In at 2.05 Å (5 O)", "moved_from_there_Å": 0.35, "initial-state_shift_in_r²SCAN_eV": 0.01, "of_which_the_change_from_the_perfect_film_eV": 0.51, "shift_with_the_hole_eV": {"r²SCAN": -0.16, "LAK": -0.17, "HSE06": -0.15}}, {"line": "Ga 2p of atom 46", "is": "a metal with a share of the trapped electrons", "neighbours": "O at 1.89, 1.95 and 1.98 Å; nearest metal Ga at 2.59 Å", "from_the_defect_Å": 1.41, "in_the_perfect_film": "O at 1.90, 1.91, 1.91, 1.93 and 2.09 Å; nearest metal Ga at 2.89 Å", "moved_from_there_Å": 0.52, "s_electrons_gained_in_r²SCAN": 0.14, "initial-state_shift_in_r²SCAN_eV": 0.34, "of_which_the_change_from_the_perfect_film_eV": 0.2, "shift_with_the_hole_eV": {"r²SCAN": -0.09, "LAK": -0.09, "HSE06": -0.11}}, {"line": "Ga 2p of atom 18", "is": "a metal with a share of the trapped electrons", "neighbours": "O at 1.86, 1.88 and 1.92 Å; nearest metal Ga at 2.59 Å", "from_the_defect_Å": 1.59, "in_the_perfect_film": "O at 1.85, 1.85, 1.86 and 1.87 Å; nearest metal Ga at 2.98 Å", "moved_from_there_Å": 0.32, "s_electrons_gained_in_r²SCAN": 0.07, "initial-state_shift_in_r²SCAN_eV": -0.07, "of_which_the_change_from_the_perfect_film_eV": -0.05, "shift_with_the_hole_eV": {"r²SCAN": -0.51, "LAK": -0.55, "HSE06": -0.53}}], "other_atoms_within_4_Å": {"columns": "the atom (and its neighbours), its distance from the defect in Å, its initial-state shift in r²SCAN, and the change in that from the perfect film, in eV", "rows": ["Ga 70 (5 O) 2.76 -0.09 0.19", "O 106 (InGa2) 2.77 -0.22 -0.29", "O 80 (InGa2) 2.89 -0.60 -0.18", "O 81 (Ga3) 2.94 0.54 0.04", "O 157 (Ga3) 2.96 0.00 0.08", "O 168 (Ga3) 2.99 0.43 0.12", "O 129 (Ga3) 3.02 0.47 0.06", "Ga 56 (4 O) 3.17 -0.29 -0.10", "O 112 (InGa2) 3.20 -0.17 0.07", "O 78 (InGa2) 3.20 -0.05 -0.24", "O 109 (Ga3) 3.23 -0.11 0.05", "Ga 64 (4 O) 3.36 0.11 0.05", "O 91 (InGa2) 3.63 -0.62 -0.06", "O 148 (InGa2) 3.63 -0.24 -0.34", "O 122 (Ga3) 3.66 -0.09 -0.12", "In 11 (6 O) 3.71 -0.43 -0.24", "Ga 21 (4 O) 3.77 0.29 0.11", "O 83 (InGa2) 3.87 -0.19 -0.03", "Ga 31 (5 O) 3.88 0.25 0.09", "Ga 60 (5 O) 3.88 -0.01 -0.09"]}, "initial-state_shifts_in_r²SCAN_of_the_cell's_107_O": {"mean_change_from_the_perfect_film_of_the_14_within_4_Å_eV": -0.02, "greatest_eV": {"here": 1.01, "at_the_same_sites_in_the_perfect_film": 0.91}, "number_over_+0.8_eV": {"here": 2, "at_the_same_sites_in_the_perfect_film": 2}}, "mean_seconds_for_one_hole_on_16_vCPUs,_with_the_last_two_starting_from_r²SCAN's_orbitals": {"the start in PBEsol": 209, "r²SCAN": 340, "LAK": 436, "HSE06": 2603}, "run_times": ["r²SCAN ground state, with core levels and field gradients, in VASP, 2 runs (179 to 180 atoms): 781 to 785 s each on 16 vCPUs (AMD EPYC).", "single points with a core hole in r²SCAN, then LAK, then HSE06, in VASP, 3 runs (179 atoms): 3,404 to 3,928 s each on 16 vCPUs (AMD EPYC, Intel Xeon).", "LAK ground state, with core levels and field gradients, in VASP (179 atoms): 696 s on 16 vCPUs (Intel Xeon).", "HSE06 ground state, with core levels and field gradients, in VASP (179 atoms): 3,544 s on 16 vCPUs (AMD EPYC)."]}